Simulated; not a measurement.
{"film": "amorphous Zn₂SiO₄", "guest": "Cu", "charge": "+1", "method": "Plane-wave PAW DFT in our DFT code, at Γ, in fixed periodic cells with one added atom of the guest. Many starts were proposed by a learned potential, and r²SCAN found every structure here, with a cutoff of 330 eV, coarse grids and a held total spin. Energies are single points at those structures, with a free spin and the program's search for lower electronic states, in r²SCAN, r²SCAN+rVV10 and PBEsol at 570 eV, and in HSE06 and DD-PBE0 at 510 eV. (The cutoffs are smooth, and the program's warnings quote their upper ends, 10% higher.) Another method may prefer another site, spin or path than r²SCAN's. DD-PBE0 is PBE0 with 1/ε∞ of exact exchange, here 0.32. A full shell with a wide gap was tested for a magnetic state only in r²SCAN. There is no spin–orbit coupling, and no thermal or zero-point term. A cell's highest filled and lowest empty Kohn–Sham levels are given where they lie at the guest, shifted for its images, which can put them outside the gap.", "cells": "The film is modelled by 5 periodic cells, with no surface, which were chosen from 8 for a low energy and a wide gap. They were quenched from the melt, with springs to keep hot anions from pairing: 5 by the learned potential NEP89, under 1 GPa, at a median of about 8 K/ps. The learned potential PET-MAD-S 1.6 then annealed each briefly and kept whichever of 320 or more local disturbances lowered it, and r²SCAN+rVV10 relaxed it to zero stress. This record uses 2 of them.", "check_against_measurements": "This film and charge haven't been checked. In the method's main check, which it missed, singly charged ions' barriers in SiO₂ and As₂Se₃ were about a quarter too low. Six looser comparisons were from 56% too low to 31% too high, and four disputed or doubtful measurements were missed by factors of 2 to 9.", "known_errors": "Cells' barriers scatter by a median 21% of their mean. A missed chain leaves a barrier too high, and a missed site too low. Searched twice as hard from another seed, 11 barriers under 2.8 eV moved by a mean of 7% (37% at worst). Higher ones are usually too high: 11 moved by a mean of 12% (39% at worst), mostly downwards. The RPA, at r²SCAN's structures, differed from 113 full shells' barriers by a mean of 4%, and VASP's r²SCAN from 14 barriers by 1%. In cells four times as large, 9 barriers at charge +1 moved by a mean of 1.4%, and 3 other saddles weren't found again. Real films have rarer and deeper traps, and other defects, than a few small cells do.", "film_alone": {"atoms_in_a_cell": {"O": 64, "Si": 16, "Zn": 32}, "density_g_per_cm3": 4.56, "r²SCAN_permittivity_at_Γ_as_a_median_of_three_cells": {"static": 9.92, "optical": 3.15}, "gap_at_Γ_eV": {"r²SCAN": 2.85, "r²SCAN+rVV10": 2.79, "PBEsol": 2.27, "HSE06": 4.15, "DD-PBE0": 5.62}}, "definitions": "A cell's barrier is the highest top on the lowest chain of hops found that takes the guest from its lowest site to a site at least 10 Å away, and counts from the lowest site. The search, in r²SCAN, pulled the guest from the low sites in many directions, ran elastic bands between some of them, converged the saddles that mattered, and relaxed to both sides of each. The other methods were run only at the first site and r²SCAN's one or two highest tops, so they can miss their own highest. It's that atom's own barrier, with no field and no other defect. The charge is the whole cell's, and the barrier has no correction for its images. The film's strain energy is that of its atoms as they stand, with the guest taken away, over the untouched film. Its lasting change compares the last site with the first, each emptied and relaxed. Two of the film's atoms count as bonded up to 0.33 Å over their covalent radii's sum, unless both are Si, Ge, B or P and they share two or more N, O or C neighbours. A bond is listed as broken or made only if their distance also changes by over 0.5 Å, and a metal's contacts with metals, Si or Ge aren't listed.", "this_charge's_mean_energy_over_the_stablest_at_mid-gap_eV": {"r²SCAN": 0.0, "HSE06": 0.22}, "mean_barrier_eV": {"r²SCAN": 1.74, "r²SCAN+rVV10": 1.73, "PBEsol": 1.65, "HSE06": 1.72, "DD-PBE0": 1.78}, "methods_spread_percent_of_r²SCAN's": 7, "methods_agree_on_the_cells'_order": true, "rates": {"about": "log₁₀ of the rate a second of such a move, from each method's mean barrier, with an assumed prefactor of 10¹³ a second, no field, and the film and the charge unchanged. An error of 0.2 eV is 1.5 powers of ten at 400 °C.", "100 °C": {"r²SCAN": -10.5, "r²SCAN+rVV10": -10.4, "PBEsol": -9.3, "HSE06": -10.2, "DD-PBE0": -11.0, "r²SCAN's_slowest_and_fastest_cells": [-13.6, -7.4]}, "400 °C": {"r²SCAN": 0.0, "r²SCAN+rVV10": 0.0, "PBEsol": 0.6, "HSE06": 0.1, "DD-PBE0": -0.3, "r²SCAN's_slowest_and_fastest_cells": [-1.7, 1.7]}}, "by_cell": {"cell 1": {"search": "9 paths that a learned potential proposed, 344 pulls (4 of them drawing together atoms of the film that had lost a bond) and 17 bands met 156 sites and 49 converged saddles, in 11,902 force calls, of which the last 3,666 gained little or nothing.", "barrier_eV": {"r²SCAN": 1.51, "r²SCAN+rVV10": 1.5, "PBEsol": 1.51, "HSE06": 1.41, "DD-PBE0": 1.46}, "r²SCAN": {"lowest_site": {"film's_bonds_changed": {"broken": {"Zn–O": 6, "Si–O": 1}, "made": {"Zn–O": 5, "Si–O": 1}}, "neighbours_Å": "O 1.84, O 1.89, O 2.17", "guest's_Bader_charge_e": 0.69, "cell's_moment_μB": 0, "highest_filled_level": {"over_the_film's_valence_edge_eV": 1.23, "share_on_the_guest": 0.68}, "film's_strain_energy_eV": 1.1, "atoms_within_3.6_Å_of_the_guest_xyz": "O -1.48 0.98 -0.47; O 1.56 -1.07 0.11; O 1.21 1.62 0.78; Zn -1.32 -0.01 -2.12; Zn 2.44 0.68 -0.46; Zn -2.71 0.39 0.86; O -1.12 -2.66 -0.20; Si 1.71 -1.84 1.53; O 0.33 -2.58 1.98; O 0.16 -0.67 -3.24; Si 1.10 3.12 0.27; Zn -2.08 2.86 -0.43; O 2.16 -0.84 2.70"}, "highest_top": {"distance_from_the_lowest_site_Å": 3.4, "film's_bonds_changed_since_then": {"broken": {"Zn–O": 4, "Si–O": 1}, "made": {"Zn–O": 7, "Si–O": 1}}, "neighbours_Å": "O 1.90, O 2.21, O 2.22, O 2.23, Zn 2.34, Si 2.46, O 2.53", "guest's_Bader_charge_e": 0.69, "cell's_moment_μB": 0, "highest_filled_level": {"over_the_film's_valence_edge_eV": 1.03, "share_on_the_guest": 0.76}, "film's_strain_energy_eV": 1.22, "atoms_within_3.6_Å_of_the_guest_xyz": "O -1.46 0.79 0.92; O 2.00 -0.91 0.19; O 0.92 1.07 -1.71; O -0.16 -2.15 0.58; Zn 1.95 1.29 0.16; Si 1.09 -2.17 -0.40; O -2.11 -0.87 -1.09; Si -2.52 0.48 -0.29; O 0.75 -1.85 -1.98; Zn -0.79 2.49 1.47; O 1.18 1.95 1.98; O 0.72 -0.43 2.99; Zn 2.12 -0.45 -2.37; Zn -1.17 -1.56 -2.73; Zn -0.73 -1.77 2.79; O -2.60 1.73 -1.33; Zn 2.22 -1.44 2.13; Si 0.32 1.20 -3.28; Zn -1.90 -2.96 0.21"}, "hops": [{"top_eV": 0.89, "neighbours_at_the_top_Å": "O 2.06, O 2.09, O 2.52, O 2.57", "next_site_eV": 0.2, "neighbours_there_Å": "O 1.86, O 1.86, Zn 2.67", "guest_moves_Å": 3.0, "film's_largest_move_Å": 2.3, "lesser_sites_passed": 3}, {"top_eV": 0.89, "neighbours_at_the_top_Å": "O 1.86, O 1.86, Zn 2.61", "next_site_eV": 0.06, "neighbours_there_Å": "O 1.86, O 1.90, Zn 2.59", "guest_moves_Å": 0.1, "film's_largest_move_Å": 1.2, "lesser_sites_passed": 1}, {"top_eV": 1.2, "neighbours_at_the_top_Å": "O 1.85, O 1.91, O 2.48, O 2.48, Zn 2.49, Zn 2.51", "next_site_eV": 0.81, "neighbours_there_Å": "O 1.84, O 1.92, O 2.29, O 2.40, Zn 2.41", "guest_moves_Å": 3.9, "film's_largest_move_Å": 1.2, "lesser_sites_passed": 2}, {"top_eV": 1.51, "neighbours_at_the_top_Å": "O 1.90, O 2.21, O 2.22, O 2.23, Zn 2.34, Si 2.46, O 2.53", "next_site_eV": 0.49, "neighbours_there_Å": "O 1.82, O 1.88, Zn 2.51, O 2.57", "guest_moves_Å": 2.2, "film's_largest_move_Å": 1.7, "lesser_sites_passed": 1}, {"top_eV": 1.48, "neighbours_at_the_top_Å": "O 1.86, O 2.13, O 2.15, O 2.57, Zn 2.61", "next_site_eV": 1.11, "neighbours_there_Å": "O 1.81, O 1.83, Zn 2.64, Zn 2.80", "guest_moves_Å": 4.7, "film's_largest_move_Å": 1.5, "lesser_sites_passed": 8}, {"top_eV": 1.47, "neighbours_at_the_top_Å": "O 1.87, O 1.99, O 2.11, Zn 2.43, Zn 2.50", "next_site_eV": 0.96, "neighbours_there_Å": "O 1.88, O 1.95, Zn 2.46, O 2.48, O 2.56, Zn 2.57", "guest_moves_Å": 1.7, "film's_largest_move_Å": 0.8}], "film's_bonds_changed_at_the_end": {"broken": {"Zn–O": 5, "Si–O": 1}, "made": {"Zn–O": 7, "Si–O": 1}}, "lasting_change_in_the_film_eV": -0.19}}, "cell 2": {"search": "581 pulls and 20 bands met 180 sites and 37 converged saddles, in 14,556 force calls, of which the last 3,870 gained little or nothing. It had gone on from a lower site that was found after it first ended.", "barrier_eV": {"r²SCAN": 1.97, "r²SCAN+rVV10": 1.97, "PBEsol": 1.79, "HSE06": 2.04, "DD-PBE0": 2.1}, "r²SCAN": {"lowest_site": {"film's_bonds_changed": {"broken": {"Zn–O": 11, "Si–O": 1}, "made": {"Zn–O": 10, "Si–O": 1}}, "neighbours_Å": "O 1.80, O 1.84, O 2.48, Zn 2.98", "guest's_Bader_charge_e": 0.68, "cell's_moment_μB": 0, "highest_filled_level": {"over_the_film's_valence_edge_eV": 0.7, "share_on_the_guest": 0.69}, "film's_strain_energy_eV": 0.46, "atoms_within_3.6_Å_of_the_guest_xyz": "O 1.13 -0.71 -1.21; O -0.53 1.05 1.42; O -2.23 0.31 -1.03; Zn 2.24 0.96 -1.02; Zn 0.47 2.58 0.63; O -0.88 -1.40 2.31; Si -1.31 0.16 2.52; Zn 1.15 -1.99 1.89; Si 0.97 -1.62 -2.54; O 3.19 0.25 0.51; O 1.73 -0.23 2.74; Si -2.25 1.92 -1.37; O 1.45 2.71 -1.11; O -1.87 2.77 -0.03; Zn -2.18 -1.24 -2.38; O 2.06 2.20 1.72; Si 2.77 0.77 1.98; O -1.12 2.28 -2.48; O -0.45 -1.38 -3.25; Zn -1.46 -3.24 0.31"}, "highest_top": {"distance_from_the_lowest_site_Å": 5.6, "film's_bonds_changed_since_then": {"broken": {"Zn–O": 2}, "made": {"Zn–O": 2}}, "neighbours_Å": "O 1.83, O 2.03, O 2.08, Zn 2.49, Zn 2.50", "guest's_Bader_charge_e": 0.64, "cell's_moment_μB": 0, "highest_filled_level": {"over_the_film's_valence_edge_eV": 0.74, "share_on_the_guest": 0.69}, "film's_strain_energy_eV": 1.34, "atoms_within_3.6_Å_of_the_guest_xyz": "O 0.19 -0.07 1.82; O 0.56 0.53 -1.88; O -1.59 -0.66 -1.16; Zn 2.18 -0.87 -0.83; Zn -0.23 1.95 1.54; Si -1.02 0.42 -2.25; Si 1.71 -0.68 2.05; O 1.09 -2.43 -0.75; Zn -0.71 -2.44 -1.37; O 2.74 -0.27 0.87; O -1.92 1.79 -1.91; O -1.09 3.09 0.24; O 1.62 2.52 1.67; Zn -2.27 -1.30 2.23; O -3.15 1.43 0.44; Si -2.43 2.54 -0.48"}, "hops": [{"top_eV": 1.61, "neighbours_at_the_top_Å": "O 1.90, O 2.00, O 2.06, Zn 2.32, O 2.42", "next_site_eV": 1.42, "neighbours_there_Å": "O 1.83, O 1.91, Zn 2.43, O 2.53", "guest_moves_Å": 4.0, "film's_largest_move_Å": 1.3, "lesser_sites_passed": 2}, {"top_eV": 1.7, "neighbours_at_the_top_Å": "O 1.80, O 1.84, Zn 2.48, Zn 2.92", "next_site_eV": 1.25, "neighbours_there_Å": "O 1.78, O 1.82, Zn 2.67, Zn 2.88", "guest_moves_Å": 2.5, "film's_largest_move_Å": 1.3, "lesser_sites_passed": 1}, {"top_eV": 1.97, "neighbours_at_the_top_Å": "O 1.83, O 2.03, O 2.08, Zn 2.49, Zn 2.50", "next_site_eV": 1.47, "neighbours_there_Å": "O 1.82, O 1.90, Zn 2.90", "guest_moves_Å": 2.6, "film's_largest_move_Å": 1.5, "lesser_sites_passed": 2}, {"top_eV": 1.75, "neighbours_at_the_top_Å": "O 1.88, O 2.14, O 2.38, O 2.49, Zn 2.76", "next_site_eV": 1.05, "neighbours_there_Å": "O 1.84, O 1.88", "guest_moves_Å": 1.7, "film's_largest_move_Å": 1.5, "lesser_sites_passed": 2}, {"top_eV": 1.73, "neighbours_at_the_top_Å": "O 2.10, O 2.16, O 2.40, O 2.44, Zn 2.68", "next_site_eV": 1.45, "neighbours_there_Å": "O 1.85, O 1.87, O 2.55", "guest_moves_Å": 2.9, "film's_largest_move_Å": 0.2}, {"top_eV": 1.82, "neighbours_at_the_top_Å": "O 1.94, O 2.02, O 2.07, Zn 2.56", "next_site_eV": 1.44, "neighbours_there_Å": "O 1.82, O 1.83", "guest_moves_Å": 1.6, "film's_largest_move_Å": 1.2}], "film's_bonds_changed_at_the_end": {"broken": {"Zn–O": 2}, "made": {"Zn–O": 1}}, "lasting_change_in_the_film_eV": 0.0}}}, "run_times": ["further relaxations at one charge, in r²SCAN at the searches' cutoff, in our DFT code, 2 runs (113 atoms): 65 to 75 s each on one H200.", "a stretch of the search for hops, in r²SCAN at the searches' cutoff, in our DFT code, 3 runs (113 atoms): 384 to 614 s each on one H200.", "searches for saddles and their ends with a learned potential, and not DFT, 2 runs (113 atoms): 439 to 498 s each on one shared H100.", "saddles from proposed paths, in r²SCAN at the searches' cutoff, in our DFT code (113 atoms): 158 s on one H200.", "bands that could complete a lower chain, in r²SCAN at the searches' cutoff, in our DFT code, 2 runs (113 atoms): 29 to 31 s each on one H100.", "a stretch of the search for hops, in r²SCAN at the searches' cutoff, in our DFT code, 2 runs (113 atoms): 493 to 1,135 s each on one H100.", "single points in r²SCAN, with the search for lower states, in our DFT code, 9 runs (112 to 113 atoms): 73 to 749 s each on 8 vCPUs (AMD EPYC, AMD EPYC 9755, Intel Xeon 6975P-C).", "single points in r²SCAN, then r²SCAN+rVV10, then PBEsol, with the search for lower states, in our DFT code, 6 runs (113 atoms): 112 to 218 s each on 8 vCPUs (AMD EPYC, AMD EPYC 9755).", "single points in HSE06, then DD-PBE0, with the search for lower states, in our DFT code (113 atoms): 28 s on one H200.", "single points in HSE06, then DD-PBE0, with the search for lower states, in our DFT code, 5 runs (113 atoms): 15 to 30 s each on one H100.", "relaxations of the film with the guest taken out, in r²SCAN at the searches' cutoff, in our DFT code, 3 runs (112 atoms): 194 to 359 s each on 4 vCPUs (AMD EPYC 9755)."]}